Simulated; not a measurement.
{"formula": "Ti5P2Te4", "space_group": "R-3m", "property": "electric field gradients and quadrupole couplings", "method": {"name": "r²SCAN+rVV10", "program": "dft", "known_error": "In our tests on 74 crystals, 83 quadrupole couplings of various elements lay typically 10% from the measured ones, and within 25% four times in five, though small ones can be far off."}, "notes": ["The gradients are for atoms at rest. Vzz is the tensor's principal value of largest size. A coupling is the size of eQVzz/h, for the isotope's tabulated quadrupole moment Q (Stone, IAEA, INDC(NDS)-0833, 2021). A site's number counts its element's sites in the structure's order.", "Spin–orbit coupling is left out, which can move the gradients at and beside Te. In our tests it moved some heavy elements' by next to nothing, and Bi's in Bi₂Se₃ by over half."], "caution": "Some of these results are doubtful; see the notes after them.", "values": {"sites": {"Ti1": {"Vzz_1e21_V_per_m2": -0.72, "asymmetry": 0.0, "Vzz_axis": "along c", "isotope": "49Ti", "quadrupole_coupling_size_MHz": 4.3, "highest_NQR_line_MHz": 0.92}, "Ti2": {"Vzz_1e21_V_per_m2": -0.07, "asymmetry": 0.0, "Vzz_axis": "along c", "isotope": "49Ti", "quadrupole_coupling_size_MHz": 0.389, "highest_NQR_line_MHz": 0.083}, "Ti3": {"Vzz_1e21_V_per_m2": -1.63, "asymmetry": 0.0, "Vzz_axis": "along c", "isotope": "49Ti", "quadrupole_coupling_size_MHz": 9.72, "highest_NQR_line_MHz": 2.08}, "P": {"Vzz_1e21_V_per_m2": 0.3, "asymmetry": 0.0}, "Te1": {"Vzz_1e21_V_per_m2": -14.5, "asymmetry": 0.0}, "Te2": {"Vzz_1e21_V_per_m2": 2.33, "asymmetry": 0.0}}}, "structure": {"cell": {"a": 3.65, "c": 58.514}, "sites": [["Ti", "3a", 0, 0, 0], ["Ti", "6c", 0, 0, 0.0631], ["Ti", "6c", 0, 0, 0.4399], ["P", "6c", 0, 0, 0.249], ["Te", "6c", 0, 0, 0.1375], ["Te", "6c", 0, 0, 0.3637]], "relaxed_in": "r²SCAN+rVV10", "starting_structure": "a guess, made by putting other elements into another crystal's structure, and relaxing or resizing it with learned potentials"}, "ground_state": {"method": "r²SCAN+rVV10", "program": "dft", "energy_above_hull_meV_per_atom": 29, "magnetic_order": "none"}, "notes_on_the_results": {"notes": ["At Ti2, a coarser mesh of k-points changes the gradient by 9%.", "At P, Te1 and Te2, a coarser mesh of k-points may change the gradient by up to a quarter, or by 0.04 × 10²¹ V/m² where it is small."]}, "run_times": {"this_property": ["r²SCAN+rVV10 single point with electric field gradients, 2 runs (11 atoms): 8 s (392 k-points) and 17 s (1,058 k-points) on 16 vCPUs (AMD EPYC)."]}}